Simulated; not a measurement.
{"formula": "BaSrS2", "space_group": "P4/nmm", "property": "lattice thermal conductivity", "of": {"temperature_K": 600}, "method": {"name": "the phonons' Boltzmann equation with three-phonon, four-phonon and isotope scattering, and wave-like tunnelling between branches, on forces from r²SCAN+rVV10", "program": "The DFT code, phono3py 4.13 and FourPhonon 1.3, with our own scripts for the force constants", "known_error": "In our test of r²SCAN near 300 K on 7 crystals with such strongly damped phonons, it was typically a factor of 1.4 from the measured value, and mostly too low."}, "notes": ["Ba and Sr are ordered here on sites with like surroundings, over which a real sample may mix them at random. The conductivity is the ordered model's. Scattering by disorder is left out, so the disordered alloy's may be several times lower, above all where it mixes unlike masses.", "The conductivity is a mean over directions, for the perfect lattice as it is at 0 K, whether or not that survives to this temperature.", "The force constants were fitted to the forces in 90 randomly displaced supercells, with Born charges found by perturbation theory with r²SCAN.", "The strongest bonds set the cubic forces' share, which says little of a loosely held atom.", "The carriers' medians are weighted by the heat that each mode carries, and that of the free path needn't be the product of the other two. These medians follow whichever modes still carry the heat, so more scattering can raise them.", "Branches are counted from the lowest at each wavevector.", "The phonons' mesh has 1,445 wavevectors, and a listed mode's share of the heat is that of all its equivalent wavevectors together. The modes nearest Γ also stand for the longer waves that the mesh misses, so their shares, and those of the lowest frequencies, depend on the mesh.", "Tunnelling between branches is in the conductivity, and is left out of the shares of the heat and of the medians.", "An element's sites are numbered in the order in which the structure lists them.", "Wavevectors q are in the reciprocal axes of the conventional cell.", "The remaining notes are on the crystal's structure and ground state.", "The gap in r²SCAN+rVV10 is typically 20 to 30% too narrow, by our tests."], "caution": "Some of these results are doubtful; see the notes after them.", "values": {"conductivity_W_per_m_K": 2.5, "conductivity_by_axis_W_per_m_K": {"a": 2.8, "b": 2.8, "c": 2.0}, "isotopically_pure_conductivity_W_per_m_K": 2.6, "conductivity_in_100_nm_grains_W_per_m_K": 1.7, "conductivity_by_axis_within_one_100_nm_grain_W_per_m_K": {"a": 1.9, "b": 1.9, "c": 1.3}, "frequency_below_which_heat_is_carried_in_100_nm_grains_cm-1": {"50%": 61, "90%": 120}, "percent_of_heat_by_the_lowest_three_branches_in_100_nm_grains": 55, "lattice_thermal_diffusivity_mm2_per_s": 1.9, "isochoric_heat_capacity_MJ_per_m3_K": 1.36, "heat_carriers": {"median_free_path_nm": 21, "median_speed_km_per_s": 2.2, "median_lifetime_ps": 9.3, "percent_of_heat_capacity_that_carries_half_the_heat": 1.3}, "frequency_below_which_heat_is_carried_cm-1": {"50%": 46, "90%": 108}, "percent_of_heat_by_frequency_cm-1": {"0 to 20": 21, "20 to 40": 24, "40 to 60": 18, "60 to 80": 16, "80 to 100": 9, "100 to 120": 6, "120 to 140": 4, "over 140": 3}, "percent_of_heat_by_branch": {"1": 38, "2": 17, "3": 13, "4": 5, "5": 5, "6": 3, "7 to 24": 19}, "modes_that_carry_the_most_heat": [{"branch": 1, "at": "q = (1/17, 0, 0)", "equivalent_wavevectors": 4, "frequency_cm-1": 10, "speed_km_per_s": 2.3, "lifetime_ps": 320, "percent_of_heat": 5.6}, {"branch": 1, "at": "q = (1/17, 1/17, 1/5)", "equivalent_wavevectors": 8, "frequency_cm-1": 19, "speed_km_per_s": 2.3, "lifetime_ps": 120, "percent_of_heat": 3.6}, {"branch": 1, "at": "q = (1/17, 1/17, 0)", "equivalent_wavevectors": 4, "frequency_cm-1": 14, "speed_km_per_s": 2.2, "lifetime_ps": 240, "percent_of_heat": 3.5}, {"branch": 2, "at": "q = (1/17, 1/17, 0)", "equivalent_wavevectors": 4, "frequency_cm-1": 14, "speed_km_per_s": 2.2, "lifetime_ps": 170, "percent_of_heat": 2.6}, {"branch": 3, "at": "q = (1/17, 0, 0)", "equivalent_wavevectors": 4, "frequency_cm-1": 21, "speed_km_per_s": 4.6, "lifetime_ps": 34, "percent_of_heat": 2.4}, {"branch": 2, "at": "q = (0, 0, 1/5)", "equivalent_wavevectors": 2, "frequency_cm-1": 12, "speed_km_per_s": 2.3, "lifetime_ps": 210, "percent_of_heat": 2.2}, {"branch": 1, "at": "q = (0, 0, 1/5)", "equivalent_wavevectors": 2, "frequency_cm-1": 12, "speed_km_per_s": 2.3, "lifetime_ps": 210, "percent_of_heat": 2.2}, {"branch": 1, "at": "q = (2/17, 1/17, 0)", "equivalent_wavevectors": 8, "frequency_cm-1": 23, "speed_km_per_s": 2.2, "lifetime_ps": 89, "percent_of_heat": 2.0}], "heat_capacity_weighted_anharmonic_linewidth_percent_of_frequency": 4.7, "that_linewidth_without_four_phonon_scattering_percent": 3.0, "cubic_forces_at_classical_thermal_displacements_percent_of_harmonic": 25, "four_phonon_percent_of_heat_carrying_phonons_scattering": 12, "tunnelling_percent_of_conductivity": 6}, "structure": {"origin_choice": 2, "cell": {"a": 4.404, "c": 12.399}, "sites": [["Ba", "2c", 0.25, 0.25, 0.1291], ["Sr", "2c", 0.25, 0.25, 0.6209], ["S", "2c", 0.25, 0.25, 0.3815], ["S", "2c", 0.25, 0.25, 0.8672]], "relaxed_in": "r²SCAN+rVV10", "starting_structure": "a calculated one from the Open Quantum Materials Database"}, "ground_state": {"method": "r²SCAN+rVV10", "program": "dft", "energy_above_hull_meV_per_atom": 25, "magnetic_order": "none"}, "notes_on_the_results": {"notes": ["The conductivity would be 15% higher without four-phonon scattering, and unchanged in the relaxation-time approximation.", "Our own correction for the longest sound waves, which phono3py's mesh samples poorly, gives 10% of the conductivity.", "The grains' walls are taken to scatter every phonon. The conductivity in grains includes 0.15 W/(m K) of tunnelling, which was calculated again with the walls' scattering added to the modes' widths. The values by axis within one grain include tunnelling.", "Tunnelling isn't calculated again for the mean values without four-phonon scattering and with one isotope of each element, but is held at 0.14 W/(m K).", "By the fitted force constants, the lowest optical mode at Γ is 50 cm⁻¹, moving the atoms mostly perpendicular to c, with 71% of its kinetic energy on Ba, 17% on S (14% on S2) and 13% on Sr; and the lowest mode of the waves that double the cell, at Z, is 30 cm⁻¹, moving the atoms mostly perpendicular to c, with 76% of its kinetic energy on Ba and 18% on S (16% on S2). Under 40 cm⁻¹ the fit can be off by tens of cm⁻¹, and can hide a weak instability. A mode can be low because its atoms are heavy, so these shares needn't show which atom is held most loosely.", "At 600 K its phonons are strongly damped. Heat then also shifts their frequencies, which is left out, and can change the value by a third or more.", "A separate calculation of its harmonic spectrum, by frozen waves, found no imaginary mode at its own wavevectors.", "The remaining notes are on the crystal's structure and ground state.", "Another structure of this formula, one from Alexandria in space group R-3m, lies 12 meV per atom below the crystal."]}, "run_times": {"this_property": ["Drawing of randomly displaced supercells: 1 s on 4 vCPUs (AMD EPYC).", "r²SCAN+rVV10 single point, 94 runs: from 6 s (24 atoms, 12 k-points) to 16 s (40 atoms, 18 k-points) on 16 vCPUs (AMD EPYC), summing to 14 min.", "r²SCAN DFPT permittivity and Born charges with their ground state (8 atoms, 72 k-points, further k-points of its own for the field's response): 15 s on 16 vCPUs (AMD EPYC).", "phono3py and FourPhonon, phonon Boltzmann transport with three-phonon scattering and randomly sampled four-phonon processes, after a fit of force constants to given forces (8 atoms, 1,445 three-phonon q-points): 2.8 min on 16 vCPUs (Intel Xeon).", "Together these used 4.6 vCPU-hours."]}}